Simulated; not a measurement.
{"formula": "Hg3VO2F6", "space_group": "C2/m", "property": "band gap", "method": {"name": "HSE06, without phonons or spin–orbit coupling, but for the values that name the coupling", "program": "dft", "known_error": "In our tests on seven magnetic oxides of Ti or V, HSE06's gap was 0.9 to 2.2 eV wider than the measured one."}, "notes": ["The least direct gap is taken within one spin.", "HSE06's band edges were sought on its k-mesh, at points where the ground state's bands lie at or near their edges, and where its own levels pointed to a narrower gap. So a place that symmetry doesn't fix is usually taken from those bands, and is only rough.", "Excitations within a partly filled d shell can absorb light far below this gap.", "That is with the moments along c, and is only an estimate, since a magnet's band edges may be other states in the two methods.", "Coordinates of k are in the reciprocal axes of the conventional cell.", "The remaining notes are on the crystal's structure and ground state.", "r²SCAN+U+rVV10 can choose the wrong magnetic order, or give one to a crystal that really has none.", "A U can give moments to a compound with one d electron that really has none, as it does the metal SrVO₃, and VO₂, whose ions really pair."], "caution": "The crystal's structure or ground state is in some doubt; see the notes after the results.", "values": {"band_gap_eV": 2.64, "gap_type": "between opposite spins", "valence_top_at": "near k = (1, 0.43, −0.5)", "conduction_bottom_at": "Γ", "least_direct_gap_eV": 2.69, "least_direct_gap_at": "Γ", "band_gap_with_spin_orbit_eV": 2.64, "sizes_of_the_largest_moments_within_atomic_spheres_μB": {"V": 0.79}}, "structure": {"cell": {"a": 12.231, "b": 6.838, "c": 4.522, "beta": 106.14}, "sites": [["Hg", "2a", 0, 0, 0], ["Hg", "4e", 0.25, 0.25, 0], ["V", "2d", 0, 0.5, 0.5], ["O", "4i", 0.1696, 0, 0.0695], ["F", "4i", 0.4099, 0, 0.0948], ["F", "8j", 0.0926, 0.3023, 0.4285]], "relaxed_in": "r²SCAN+U+rVV10 (U = 1 eV on V)", "starting_structure": "a calculated one from the Alexandria database"}, "ground_state": {"method": "r²SCAN+U+rVV10", "program": "dft", "energy_above_hull_meV_per_atom": 25, "band_gap_eV": 0.88, "band_gap_with_spin_orbit_eV": 0.88, "magnetic_order": "ferromagnetic", "kind_of_order_is_decided_in_this_method": false}, "notes_on_the_results": {"notes": ["The valence top is in the majority spin, and the conduction bottom in the other.", "Spin–orbit coupling doesn't change the gap in r²SCAN+U+rVV10 on this structure, and so is taken not to change HSE06's.", "The remaining notes are on the crystal's structure and ground state.", "The crystal lies 25 meV per atom above another structure of this formula, one from our own calculations in space group R-3m.", "The magnetic order is undecided, since the lowest states are too close to rank with confidence."]}, "run_times": {"this_property": ["HSE06 single point with band energies (12 atoms, 36 k-points, bands at 6 k-points, spin-polarised): 38 s on 16 vCPUs (AMD EPYC)."]}}